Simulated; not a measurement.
{"formula": "MgIrAsO6", "space_group": "P-31c", "property": "magnetic ground state among collinear orders", "method": {"name": "r²SCAN", "program": "The DFT code, and the DFT code for spin–orbit coupling, in r²SCAN's locally collinear form", "known_error": "On oxides and halides that come out as metals without a U in our tests, it told rightly whether a magnet has a net moment or is an antiferromagnet in 25 of 44, and gave moments to 32 of 38 that have no magnetic order. Its competing phases and elements may have used one too. Put on one zero, their energies agreed within 0.13 meV per atom in nine of ten, but about one magnetic run in fifty ended in another state."}, "notes": ["The moments are spins alone, and a site's is that within a sphere whose radius is about 0.4 of its atom's shortest bond. That holds only a third to three quarters of a 4d or 5d ion's spin.", "The values with spin–orbit coupling rest on a further run, with no atom moved and the spins started along c. All the others leave it out.", "Without a U, r²SCAN can turn an insulating oxide or halide with moments into a metal.", "The magnetic orders were compared without spin–orbit coupling, which is strong on Ir, and can change which is lowest.", "r²SCAN can give a metal moments that are too large, or that the real one lacks, and can choose the wrong order."], "caution": "Some of these results are doubtful; see the notes after them.", "values": {"magnetic_order": "antiferromagnetic", "kind_of_order_is_decided_in_this_method": true, "net_moment_μB_per_formula_unit": 0.0, "site_moments_μB": {"Ir": [0.75, -0.75], "O": [0.13, -0.13]}, "with_spin_orbit": {"sizes_of_spin_moments_μB": {"Ir": 0.67}}, "without_it_on_the_same_k_points": {"sizes_of_spin_moments_μB": {"Ir": 0.75}}, "list_of_orders": [{"order": "the ground state's order (spins opposed in none of the Ir–Ir pairs at 4.97 Å and all at 5.28 Å)", "energy_meV_per_magnetic_atom": -5.4}, {"order": "spins opposed in none of the Ir–Ir pairs at 4.97 Å and half at 5.28 Å", "energy_meV_per_magnetic_atom": -2.7}, {"order": "parallel spins", "energy_meV_per_magnetic_atom": 0}, {"order": "spins opposed in 2/3 of the Ir–Ir pairs at 4.97 Å and half at 5.28 Å", "energy_meV_per_magnetic_atom": 85}]}, "structure": {"cell": {"a": 4.971, "c": 8.856}, "sites": [["Mg", "2b", 0, 0, 0], ["Ir", "2c", "1/3", "2/3", 0.25], ["As", "2d", "2/3", "1/3", 0.25], ["O", "12i", 0.0172, 0.3614, 0.6364]], "relaxed_in": "r²SCAN", "starting_structure": "a calculated one from the Alexandria database"}, "ground_state": {"method": "r²SCAN", "program": "The DFT code, and the DFT code for spin–orbit coupling, in r²SCAN's locally collinear form", "energy_above_hull_meV_per_atom": 69}, "notes_on_the_results": {"notes": ["By their coarse meshes of k-points, the list's energies can be several meV off.", "Spins are parallel out to 4.97 Å, and opposed in all of the Ir–Ir pairs at 5.28 Å and in all at 7.25 Å. The spins form alternating (001) layers, 4.4 Å apart.", "This is the lowest state found from seven collinear starts. The list's distances and energies, per Ir, are from rougher runs with fewer k-points, on the structure relaxed from parallel spins. With the full k-points, and relaxed only where that promised a gain, this state lies 6.7 meV per Ir below parallel spins. Relaxing this order promised next to no gain, so its structure is the one to which the parallel start relaxed. The list leaves out further states, from +86 up.", "By the formula's charges, its Ir has four 5d electrons, and in an octahedron spin–orbit coupling usually leaves such an ion with no moment (J = 0). So the real crystal may well have no moments on Ir, and no order of them. In our tests K₂OsBr₆ and Ba₂YIrO₆ kept their moments even with the coupling, though both are really non-magnetic (Warzanowski et al., doi:10.1103/PhysRevB.108.125120, 2023; and Hammerath et al., arXiv:1707.06027, 2017).", "With spin–orbit coupling, Ir's spin density can point many ways within each atom, and r²SCAN has no unique form for that. The run with it takes the locally collinear form, which follows the spin's direction at each point. The gap and Ir's spin can depend strongly on that choice, and on the code. The projected form, which is the DFT code's default and takes only the spin along one axis, tends to give narrower gaps, and the multicollinear form wider ones. None is known to be the most accurate.", "The integral of the spin density's size, whatever its direction, is 1.80 μB per formula unit with the coupling and 2.00 without it."]}}